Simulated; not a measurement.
{"material": "amorphous SiO₂/largely crystalline HfO₂ with an oxide layer of 75% Ti and 25% Tc", "family": "dipole layers between amorphous silica and largely crystalline hafnia", "design": {"dopant": "Tc", "codopant": "Ti", "share": 75}, "added_cations_1e14_per_cm2": {"Tc": 1.81, "Ti": 5.44}, "method": "Learned potentials made this structure. NEP89 quenched the two films, and PET-MAD relaxed them, and then, with every mass set to 25 u, melted the middle of the stack at 5000 K, held it at 3200 K for 4.5 ps, cooled it to 1400 K in 9 ps and then to 100 K, and relaxed it. r²SCAN at 500 eV (PAW, Γ point, dipole correction) then relaxed it for up to 12 steps, towards 0.12 eV/Å. Atoms tagged 0 stayed where the potentials put them, and those tagged 2 moved as one body. The undoped stacks' and crystalline oxides' values were calculated beforehand in the DFT code, with the same PAW files. A threshold shift is the vacuum step of a blank, which is the same stack with a layer of HfO₂, less this stack's. In trials with Tc alone, no chain of bonds joined the silica to the hafnia in 8 of 11 cells. The shift of such a cell is that of two separate faces with the oxide between them, and not of a bonded gate stack.", "check_against_measurements": "This method missed its check: for six elements, differences between mean shifts were 0.32 V off, where 0.25 was allowed and predicting no change gives 0.44. That supports a large change's direction, and not its size. The other quantities are unchecked. No measured shift was compared for Tc. Measured with Ti alone, in other stacks: about +0.25 V for 1 nm of its oxide (Maeng et al., Applied Physics Letters 96, 082905, 2010).", "limits": "There is no silicon channel, gate metal or fixed charge, and the layer was put at the interface by hand. The potentials have no explicit long-range electrostatics. PET-MAD's energies favour large dipoles more than r²SCAN's do, so it probably exaggerates differences between layers. The slab's free faces can set its gap. The melt's height is fixed by an assumed volume for each oxide, which the added thickness mostly repeats.", "note": "This is one small glass. Its step scatters from glass to glass by 0.6 to 1.2 V, depending on the layer, so only the mean of many is a prediction. A state's shares are as the DFT code divides it among the atoms, and another division would give other shares.", "zero_of_the_shifts": "The blank only adds HfO₂ to HfO₂, which should shift nothing, yet its vacuum step lies 0.26 ± 0.05 V from that of the stack with no layer, for an unknown cause. So the zero of these shifts is unsure by about that much, and those from the blank were mostly more negative than the measured ones.", "threshold_shift_of_all_cells_V": {"mean": -0.349, "standard_error": 0.079, "cells": 114, "mean_from_the_stack_with_no_layer": -0.101}, "r2SCAN": {"vacuum_step_hafnia_less_silica_eV": -0.937, "slab_gap_eV": 1.437, "highest_filled_state_shares": {"O": 0.95, "Si": 0.0, "Hf": 0.05, "Ti": 0.0, "Tc": 0.0}, "lowest_empty_state_shares": {"O": 0.47, "Si": 0.0, "Hf": 0.03, "Ti": 0.01, "Tc": 0.49}, "threshold_shift_V": 0.141, "largest_force_left_eV_per_angstrom": 1.895, "dopants": {"Tc": {"effective_coordination_number": 4.05, "oxygen_bond_angstrom": 1.738, "share_of_its_oxygens_on_Si": 0.0, "share_of_its_oxygens_on_Hf": 0.56}, "Ti": {"effective_coordination_number": 4.36, "oxygen_bond_angstrom": 1.86, "share_of_its_oxygens_on_Si": 0.23, "share_of_its_oxygens_on_Hf": 0.73}}, "Si_O_Si_bridges": 42, "oxygens_on_one_Si": 12, "O_O_bonds": 0}, "structure_from_the_learned_potentials": {"cell_angstrom": [10.5, 10.5, 30.0], "elements": "O Si O O Si O O O Si O O O Si Si O O Si O O Si Si Si O O O O O O O Si Si O O Si O Si Si O Si O O O O O O O Si O O Si O Si O Si O Si O O O Si O O O Si O O Si Si O O O O O O Hf O O Hf O Hf O Hf O O Hf O O O O O O Hf O O Hf Hf O O Hf O Hf O O O O O O Hf Hf Hf O Hf O Hf Hf O Hf O O O O Hf O O O Hf Hf O O Hf O O O Hf O O Hf O O O Hf O O O O Ti O Ti O O Ti O O O O O Tc O O O O O O Tc Ti O O O Ti Ti O", "tags": "111010011110011110000000011011011100110100001000111110100110100100001011222122221211212122112121111122112111112221121122112212211222121112221221111111111111111111111111111", "positions_angstrom": [[0.089, 10.255, 15.633], [8.849, 9.716, 12.347], [5.975, 6.186, 9.227], [5.727, 4.44, 7.46], [5.932, 0.206, 13.14], [9.86, 3.636, 6.06], [4.069, 10.345, 7.798], [7.669, 7.665, 10.587], [10.12, 0.918, 14.618], [7.082, 4.016, 9.913], [7.671, 5.903, 12.764], [3.89, 1.062, 5.456], [5.192, 7.603, 6.244], [5.785, 1.917, 11.002], [0.956, 4.736, 10.088], [3.283, 5.638, 9.076], [1.705, 5.968, 9.333], [2.062, 2.992, 5.809], [9.553, 6.292, 6.218], [6.739, 4.906, 8.617], [4.602, 10.347, 6.253], [10.162, 10.208, 6.686], [0.714, 2.523, 7.996], [4.682, 3.587, 5.372], [3.867, 2.398, 7.714], [0.228, 10.484, 20.777], [2.304, 2.902, 11.544], [0.279, 1.008, 5.888], [8.906, 2.274, 9.205], [8.473, 8.666, 9.559], [3.622, 2.554, 6.095], [1.705, 7.203, 10.408], [5.208, 0.619, 11.747], [8.458, 6.976, 11.834], [6.201, 0.14, 6.421], [4.479, 6.776, 9.088], [3.023, 7.261, 11.374], [0.608, 1.332, 10.407], [4.22, 1.172, 8.74], [3.125, 0.996, 9.906], [7.399, 4.626, 5.484], [4.439, 8.884, 5.546], [8.222, 4.952, 7.931], [5.248, 6.187, 5.449], [5.619, 1.59, 9.414], [1.017, 6.368, 7.925], [5.783, 4.693, 5.867], [9.318, 7.638, 8.554], [0.601, 4.834, 12.881], [10.478, 4.839, 11.387], [2.741, 8.155, 12.664], [2.084, 1.357, 11.096], [9.808, 0.239, 13.149], [8.778, 4.847, 6.384], [2.317, 0.411, 12.398], [7.301, 9.563, 6.923], [8.658, 9.953, 6.145], [9.374, 3.655, 11.379], [3.417, 5.767, 11.87], [10.303, 7.266, 7.309], [5.046, 3.246, 11.555], [10.142, 0.188, 8.24], [4.367, 7.405, 7.614], [8.23, 3.015, 10.457], [7.586, 9.566, 8.526], [0.325, 8.695, 6.655], [10.347, 1.604, 9.007], [0.586, 2.57, 6.38], [7.374, 1.985, 11.346], [6.732, 8.081, 6.521], [9.099, 9.705, 10.702], [4.216, 7.758, 10.354], [8.73, 9.432, 22.614], [5.23, 6.71, 22.813], [1.731, 8.184, 24.199], [9.709, 7.993, 20.41], [3.472, 1.788, 24.623], [10.477, 0.347, 23.093], [5.223, 4.18, 22.616], [10.477, 5.596, 23.1], [6.089, 8.502, 17.558], [5.232, 8.183, 24.203], [6.715, 0.163, 20.916], [5.112, 0.376, 16.25], [6.978, 0.346, 23.1], [7.089, 2.147, 17.389], [6.976, 1.785, 24.628], [7.969, 9.6, 15.896], [10.48, 9.479, 24.566], [1.728, 6.709, 22.811], [5.234, 0.052, 18.914], [1.264, 3.934, 14.505], [1.727, 1.46, 22.807], [2.064, 8.269, 20.473], [8.724, 2.932, 24.204], [3.179, 6.974, 19.178], [3.406, 2.969, 20.897], [8.285, 0.122, 18.722], [3.712, 1.514, 19.458], [0.349, 9.937, 18.399], [1.725, 2.931, 24.2], [6.983, 9.479, 24.576], [3.347, 8.092, 17.507], [8.221, 2.383, 19.88], [3.48, 7.04, 24.623], [9.052, 8.151, 12.805], [7.286, 6.898, 15.569], [5.057, 4.31, 20.462], [9.923, 1.227, 19.249], [0.268, 5.901, 17.41], [10.477, 1.785, 24.624], [3.478, 5.596, 23.098], [8.729, 6.71, 22.812], [1.699, 4.075, 20.498], [1.219, 8.97, 16.613], [8.727, 1.462, 22.81], [8.04, 5.359, 14.611], [0.011, 5.33, 20.965], [3.482, 9.482, 24.574], [10.481, 7.037, 24.627], [1.778, 5.348, 18.802], [8.9, 4.272, 20.36], [5.235, 9.43, 22.618], [5.228, 1.458, 22.814], [6.981, 4.997, 20.769], [8.731, 8.183, 24.2], [6.977, 5.595, 23.101], [4.198, 3.194, 16.544], [2.41, 2.906, 18.642], [3.477, 0.346, 23.097], [6.968, 4.228, 24.577], [1.734, 9.431, 22.613], [4.34, 5.221, 18.594], [5.224, 2.934, 24.202], [9.706, 4.688, 15.551], [10.236, 2.156, 17.582], [8.767, 3.053, 16.701], [8.719, 4.182, 22.619], [6.982, 7.036, 24.628], [1.725, 4.18, 22.617], [5.777, 2.208, 15.845], [10.47, 4.228, 24.573], [3.473, 4.231, 24.574], [7.331, 10.012, 12.795], [6.045, 1.55, 14.015], [5.153, 9.577, 20.679], [0.435, 7.278, 15.976], [4.248, 9.795, 17.352], [4.884, 9.637, 13.75], [1.711, 4.736, 16.373], [6.954, 1.137, 19.259], [2.667, 9.499, 15.31], [4.759, 7.974, 20.013], [0.996, 7.612, 18.403], [3.419, 5.563, 20.941], [3.159, 3.872, 13.975], [0.522, 8.861, 19.916], [8.867, 1.794, 15.177], [3.638, 0.132, 20.937], [8.802, 7.656, 17.767], [2.891, 0.253, 17.998], [5.441, 2.592, 19.463], [0.124, 2.842, 20.352], [7.56, 8.222, 16.738], [3.105, 4.169, 17.558], [9.253, 4.741, 18.312], [9.695, 6.219, 11.15], [7.056, 3.928, 15.405], [3.09, 9.673, 13.558], [3.55, 4.004, 12.221], [0.783, 2.069, 14.45]]}, "structure_after_r2SCAN": {"cell_angstrom": [10.5, 10.5, 30.0], "elements": "O Si O O Si O O O Si O O O Si Si O O Si O O Si Si Si O O O O O O O Si Si O O Si O Si Si O Si O O O O O O O Si O O Si O Si O Si O Si O O O Si O O O Si O O Si Si O O O O O O Hf O O Hf O Hf O Hf O O Hf O O O O O O Hf O O Hf Hf O O Hf O Hf O O O O O O Hf Hf Hf O Hf O Hf Hf O Hf O O O O Hf O O O Hf Hf O O Hf O O O Hf O O Hf O O O Hf O O O O Ti O Ti O O Ti O O O O O Tc O O O O O O Tc Ti O O O Ti Ti O", "tags": "111010011110011110000000011011011100110100001000111110100110100100001011222122221211212122112121111122112111112221121122112212211222121112221221111111111111111111111111111", "positions_angstrom": [[-0.497, 10.448, 15.609], [8.659, 9.73, 12.35], [5.965, 6.176, 9.234], [5.727, 4.44, 7.46], [5.724, 0.148, 13.155], [9.86, 3.636, 6.06], [4.069, 10.345, 7.798], [7.705, 7.599, 10.515], [9.733, 1.096, 14.532], [7.117, 4.026, 9.922], [7.459, 5.948, 12.581], [3.89, 1.062, 5.456], [5.192, 7.603, 6.244], [5.806, 1.81, 10.964], [0.93, 4.708, 10.089], [3.276, 5.628, 9.076], [1.691, 5.933, 9.331], [2.062, 2.992, 5.809], [9.553, 6.292, 6.218], [6.739, 4.906, 8.617], [4.602, 10.347, 6.253], [10.162, 10.208, 6.686], [0.714, 2.523, 7.996], [4.682, 3.587, 5.372], [3.867, 2.398, 7.714], [-0.866, 10.545, 20.679], [2.304, 2.837, 11.521], [0.279, 1.008, 5.888], [8.922, 2.288, 9.236], [8.463, 8.666, 9.546], [3.622, 2.554, 6.095], [1.69, 7.134, 10.433], [5.179, 0.52, 11.667], [8.442, 6.959, 11.796], [6.201, 0.14, 6.421], [4.479, 6.776, 9.088], [3.012, 7.198, 11.39], [0.602, 1.292, 10.395], [4.22, 1.172, 8.74], [3.131, 0.962, 9.905], [7.399, 4.626, 5.484], [4.439, 8.884, 5.546], [8.222, 4.952, 7.931], [5.248, 6.187, 5.449], [5.649, 1.519, 9.38], [1.017, 6.368, 7.925], [5.783, 4.693, 5.867], [9.318, 7.638, 8.554], [0.81, 4.721, 12.873], [10.526, 4.782, 11.457], [2.621, 8.072, 12.674], [2.07, 1.302, 11.069], [9.581, 0.326, 13.081], [8.778, 4.847, 6.384], [2.202, 0.343, 12.375], [7.301, 9.563, 6.923], [8.658, 9.953, 6.145], [9.387, 3.627, 11.448], [3.487, 5.732, 11.914], [10.303, 7.266, 7.309], [5.036, 3.16, 11.418], [10.142, 0.188, 8.24], [4.367, 7.405, 7.614], [8.24, 3.015, 10.495], [7.586, 9.566, 8.526], [0.325, 8.695, 6.655], [10.347, 1.604, 9.007], [0.586, 2.57, 6.38], [7.373, 1.945, 11.343], [6.732, 8.081, 6.521], [8.949, 9.745, 10.715], [4.19, 7.736, 10.373], [7.734, 9.455, 22.407], [4.234, 6.732, 22.606], [0.735, 8.207, 23.992], [9.02, 8.05, 20.794], [2.476, 1.811, 24.416], [9.481, 0.37, 22.886], [4.228, 4.203, 22.409], [9.481, 5.619, 22.893], [4.81, 8.616, 16.927], [4.236, 8.206, 23.996], [5.73, 0.274, 20.681], [4.093, 0.71, 15.98], [5.982, 0.368, 22.893], [6.212, 2.297, 17.062], [5.98, 1.808, 24.421], [7.089, 9.842, 15.842], [9.484, 9.502, 24.359], [0.732, 6.732, 22.604], [4.259, 0.115, 18.635], [1.401, 3.774, 14.5], [0.731, 1.483, 22.6], [1.232, 8.153, 20.242], [7.728, 2.955, 23.997], [2.518, 7.017, 19.074], [2.44, 2.983, 20.679], [7.297, 0.202, 18.486], [2.725, 1.533, 19.201], [-0.448, 10.076, 18.402], [0.729, 2.954, 23.993], [5.988, 9.502, 24.369], [2.144, 8.204, 17.513], [7.223, 2.427, 19.67], [2.484, 7.062, 24.416], [8.952, 8.166, 12.763], [6.528, 7.14, 15.242], [4.104, 4.279, 20.29], [8.947, 1.238, 19.113], [-0.628, 5.889, 17.211], [9.481, 1.807, 24.417], [2.482, 5.619, 22.891], [7.733, 6.733, 22.605], [0.712, 4.129, 20.295], [0.356, 9.08, 16.727], [7.731, 1.485, 22.604], [7.322, 5.51, 14.464], [-0.953, 5.349, 20.742], [2.486, 9.504, 24.367], [9.486, 7.06, 24.42], [0.896, 5.525, 18.567], [7.921, 4.28, 20.168], [4.24, 9.453, 22.411], [4.232, 1.481, 22.607], [5.997, 5.006, 20.585], [7.735, 8.206, 23.994], [5.981, 5.618, 22.894], [3.109, 3.237, 16.317], [1.423, 3.032, 18.465], [2.481, 0.369, 22.89], [5.972, 4.25, 24.37], [0.738, 9.454, 22.406], [3.5, 5.276, 18.385], [4.228, 2.956, 23.995], [8.816, 4.898, 15.569], [9.332, 2.207, 17.491], [7.983, 3.124, 16.474], [7.723, 4.205, 22.412], [5.986, 7.058, 24.421], [0.729, 4.203, 22.41], [4.914, 2.47, 15.498], [9.474, 4.25, 24.366], [2.477, 4.254, 24.367], [7.146, 9.944, 12.907], [5.702, 1.533, 13.968], [4.237, 9.678, 20.441], [-0.537, 7.439, 16.041], [3.232, 9.984, 16.862], [4.635, 9.604, 13.776], [0.932, 4.832, 16.103], [5.961, 1.215, 18.955], [2.103, 9.427, 15.273], [4.07, 8.014, 19.776], [-0.479, 7.743, 18.478], [2.486, 5.591, 20.724], [3.378, 3.578, 13.868], [-0.331, 8.87, 19.964], [8.47, 2.03, 14.933], [2.669, 0.156, 20.69], [7.361, 7.91, 17.798], [1.909, 0.391, 17.646], [4.434, 2.651, 19.153], [-0.836, 2.867, 20.185], [6.462, 8.43, 16.488], [2.179, 4.296, 17.44], [8.351, 4.768, 18.156], [9.736, 6.165, 11.319], [6.236, 4.095, 15.121], [2.832, 9.6, 13.589], [3.583, 3.93, 12.11], [0.503, 2.096, 14.413]]}, "run_times": ["melt and quench of 2 cells with the learned potential PET-MAD, 64 runs (171 atoms): 2,274 to 5,690 s each on 4 vCPUs (AMD EPYC, Intel Xeon).", "r²SCAN relaxation, 128 runs (171 atoms): 137 to 883 s each on 16 vCPUs (AMD EPYC, Intel Xeon).", "HSE06 single point, 3 runs (171 atoms): 1,009 to 1,162 s each on 16 vCPUs (AMD EPYC)."]}